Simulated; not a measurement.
{"formula": "CoTc2O8", "space_group": "P-3m1", "property": "refractive index and optical absorption", "method": {"name": "r²SCAN+U+rVV10 by independent particles, moved to HSE06's gap, without excitons, local fields, phonons or spin–orbit coupling", "program": "dft", "known_error": "We have no test on magnets, and in our tests on 54 other crystals with direct gaps over 1.2 eV, it missed the refractive index measured below the gap by 3% on average."}, "notes": ["In a magnet one shift for all transitions is crude, and those within an ion's own shell, which colour many such crystals, are missing. Local fields would lower the index and the absorption most for light polarised perpendicular to its layers. In our tests on four layered semiconductors, that index less the one within the layers was 0.2 to 0.6 too high, so a large birefringence may be half the real one, and a small one many times too small or of the wrong sign.", "The onsets share the error of HSE06's gap. In our tests on 44 magnetic insulators of 3d metals, HSE06 missed the measured gap, mostly an edge of absorption, by 0.7 eV on average, and was usually too wide.", "Coordinates of k are in the reciprocal axes of the conventional cell.", "The remaining notes are on the crystal's structure and ground state.", "In our tests on oxides, the gap in r²SCAN with a U missed measured ones by 0.5 eV on average, and was about as often too wide as too narrow.", "r²SCAN+U+rVV10 can choose the wrong magnetic order, or give one to a crystal that really has none."], "caution": "Some of these results are doubtful; see the notes after them.", "values": {"refractive_index_at_long_wavelengths": 2.17, "electronic_permittivity": 4.72, "refractive_index_at_589_nm": 2.29, "refractive_index_at_589_nm_by_polarisation": {"across c": 2.31, "along c": 2.25}, "birefringence_at_long_wavelengths": 0.035, "birefringence_at_589_nm": 0.06, "abbe_number": 13, "onset_of_direct_absorption_at_1_per_μm_eV": 3.28, "onset_above_band_gap_eV": 0.09, "onset_of_direct_absorption_at_10_per_μm_eV": 3.5, "direct_absorption_at_589_nm_per_μm": 0, "efficiency_of_an_ideal_solar_cell_0.5_μm_thick_by_direct_absorption_percent": 2.3}, "structure": {"cell": {"a": 5.711, "c": 5.859}, "sites": [["Co", "1a", 0, 0, 0], ["Tc", "2d", "1/3", "2/3", 0.2927], ["O", "2d", "1/3", "2/3", 0.5813], ["O", "6i", 0.1692, 0.8308, 0.1964]], "relaxed_in": "r²SCAN+U+rVV10 (U = 2.3 eV on Co)", "starting_structure": "a guess, made by putting other elements into another crystal's structure, and relaxing or resizing it with learned potentials"}, "ground_state": {"method": "r²SCAN+U+rVV10", "program": "dft", "energy_above_hull_meV_per_atom": 0, "magnetic_order": "ferromagnetic", "kind_of_order_is_decided_in_this_method": false}, "notes_on_the_results": {"notes": ["Those differ slightly, which adds to the error of any difference between the runs, and can by itself fail a check.", "Every transition is moved up by 0.71 eV, which makes the least direct gap 3.25 eV, as in HSE06. The band gap in HSE06 is 3.19 eV, and without phonons nothing is absorbed between the two.", "The transition across r²SCAN+U+rVV10's least direct gap, at a point near k = (0.46, 0, 0.38), is weak: its Kane energy 2|p|²/m is 0.02 eV, as a mean over polarisations (0.03 across c and 0.00 along c). The first transition at that point whose mean Kane energy is 1 eV or more lies 1.34 eV higher.", "Some polarisation reaches 1 per μm at 3.27 eV, and at 3.54 eV all of them do, a spread of 0.27 eV. By axis, it is first reached at 3.27 eV across c and 3.54 eV along c.", "Up to 10 eV, the mean ε₂, smoothed by 0.1 eV, has peaks of 2.6 at 3.7 eV, 9.7 at 5.0 eV, 6.3 at 6.3 eV and 3.7 at 8.6 eV.", "Sunlight (AM1.5G) offers 1.1 mA/cm² above the band gap of 3.19 eV, of which a film 500 nm thick on a mirror, with no reflection at its front, absorbs 0.9 by direct transitions. With only the radiative loss of a perfect absorber with that gap, a film's efficiency would be 2.3%.", "The remaining notes are on the crystal's structure and ground state.", "The magnetic order is undecided, since the lowest states are too close to rank with confidence.", "The gap depends on the order: in r²SCAN+U+rVV10 and on the same k-points, another state, with opposed spins and no net moment, has a gap that is 0.06 eV wider."]}, "run_times": {"this_property": ["HSE06 single point with band energies (11 atoms, 4×4×4 k-mesh, bands at 3 k-points, spin-polarised): 65 s on 16 vCPUs (AMD EPYC).", "PBEsol+U single point (11 atoms, 18 k-points, spin-polarised): 5 s on 4 vCPUs (AMD EPYC).", "PBEsol+U search for the lowest filling of the orbitals (11 atoms, 18 k-points, spin-polarised, light settings): 65 s on 4 vCPUs (AMD EPYC).", "PBEsol+U single point, 5 runs (11 atoms, 18 k-points, spin-polarised): 5 to 19 s each on 4 vCPUs (AMD EPYC), summing to 55 s.", "HSE06 single point with band energies (11 atoms, 4×4×4 k-mesh, bands at 3 k-points, spin-polarised): 40 s on 16 vCPUs (Intel Xeon).", "r²SCAN+U+rVV10 single point with independent-particle optics (11 atoms, 384 k-points, 100 bands, k·p interpolation between the k-points, spin-polarised): 67 s on 16 vCPUs (Intel Xeon).", "r²SCAN+U+rVV10 single point with independent-particle optics (11 atoms, 384 k-points, 1 k-point for the optics, 34 empty bands, spin-polarised): 21 s on 16 vCPUs (Intel Xeon).", "Together these used 60 vCPU-minutes."]}}